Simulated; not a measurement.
{"formula": "Np(PO4)F", "space_group": "C2/m", "property": "band gap", "method": {"name": "HSE06, without phonons or spin–orbit coupling", "program": "dft", "known_error": "We have no test on such magnets, and in our tests on four magnetic dioxides of actinides HSE06 missed the measured gap by 0.3 eV on average."}, "notes": ["Whether the gap is direct is judged in the zone of the magnetic cell, which is twice as large as the crystal's primitive cell and folds its bands.", "Spin–orbit coupling, which is left out, splits a partly filled f shell, and may change this gap markedly.", "The remaining notes are on the crystal's structure and ground state.", "A partly filled 5f shell has several states in r²SCAN, and a calculation can end in one that is up to 0.1 eV per atom above the lowest, with another gap and another ranking of the magnetic orders.", "The ground state's moments on neptunium are the spins alone, without the orbital moments that spin–orbit coupling brings. The real moments on neptunium, and their order, may be quite different, or they may vanish.", "r²SCAN puts the filled 5f levels of neptunium too high and the empty ones too low, so the real gap may be much wider than r²SCAN's, as it was by 1.5 to 2 eV in our tests of three dioxides.", "r²SCAN can choose the wrong magnetic order, or give one to a crystal that really has none."], "structure": {"cell": {"a": 9.017, "b": 6.961, "c": 6.504, "beta": 105.64}, "sites": [["Np", "4i", 0.2182, 0, 0.1445], ["P", "4i", 0.3523, 0, 0.7278], ["O", "4i", 0.2584, 0, 0.4956], ["O", "4i", 0.4761, 0, 0.2513], ["O", "8j", 0.193, 0.3266, 0.1509], ["F", "4i", 0.0216, 0, 0.82]], "relaxed_in": "r²SCAN", "starting_structure": "a calculated one from the Alexandria database"}, "values": {"band_gap_eV": 3.7, "gap_type": "indirect", "least_direct_gap_eV": 3.73, "band_gap_with_spin_orbit_eV": null}, "ground_state": {"method": "r²SCAN", "program": "dft", "energy_above_hull_meV_per_atom": 0, "band_gap_eV": 1.5, "band_gap_with_spin_orbit_eV": 1.41, "magnetic_order": "antiferromagnetic"}, "notes_on_the_results": {"notes": ["HSE06 with spin–orbit coupling isn't set up here for magnets. The change that the coupling makes in r²SCAN would leave a gap of 3.61 eV, but what it does to this partly filled shell there needn't hold in HSE06."]}, "run_times": {"this_property": ["HSE06 single point with band energies, 2 runs (28 atoms, 24 k-points, bands at 6 k-points, spin-polarised): 18 to 19 min each on 16 vCPUs (AMD EPYC).", "PBEsol+U single point, with its SCF unconverged (28 atoms, 8 k-points, spin-polarised): 2.1 min on 4 vCPUs (Intel Xeon).", "PBEsol+U single point, 2 runs (28 atoms, 8 k-points, spin-polarised): 43 s to 6.3 min each on 4 vCPUs (Intel Xeon).", "PBEsol+U search for the lowest filling of the orbitals (28 atoms, 8 k-points, spin-polarised, light settings): 6.3 min on 4 vCPUs (Intel Xeon).", "Together these used 11 vCPU-hours."]}}